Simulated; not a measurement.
{"formula": "V6CrGa", "space_group": "Amm2", "property": "magnetic ground state among collinear orders", "method": {"name": "r²SCAN", "program": "dft", "known_error": "On metals of V to Ni other than oxides and halides in our tests, it told rightly whether a magnet has a net moment or is an antiferromagnet in 82 of 96, made strong magnets' net moments 14% too large on average, and gave moments to 13 of 22 that have no magnetic order. Its competing phases and elements may have used any of our builds. Put on one zero, their energies agreed within 0.13 meV per atom in nine of ten, but about one magnetic run in fifty ended in another state."}, "notes": ["The moments are spins alone, and a site's is that within a sphere whose radius is about 0.4 of its atom's shortest bond.", "A label such as V1 counts that element's sites, in the structure's order.", "r²SCAN puts the magnetic metals Cr, Fe and Co too low in energy beside many of their compounds, so one that has been made can seem unstable, most of all where that element is among its competing phases.", "Plain r²SCAN's moments in the antiferromagnetic metals that we tested were about right where the measured ones are large, but 1 to 2 μB too high where those are about 2 μB or less. Plain r²SCAN also gives moments, small or large, to many metals that have no magnetic order."], "caution": "Some of these results are doubtful; see the notes after them.", "values": {"magnetic_order": "antiferromagnetic", "kind_of_order_is_decided_in_this_method": false, "net_moment_μB_per_formula_unit": 0.0, "site_moments_μB": {"V1": [0.56, -0.56], "V2": [0.04, -0.04], "V3": [0.05, -0.05], "V4": [0.64, -0.64], "Cr": [0.8, -0.8]}, "list_of_orders": [{"order": "the ground state's order (spins opposed in all of the Cr–V4 pairs at 2.54 Å and all of the V1–V4 pairs at 2.58 Å)", "energy_meV_per_magnetic_atom": -2.3}, {"order": "spins opposed in all of the Cr–V4 pairs at 2.54 Å (0.4 μB on only 2/3 of the V and 0.4 μB on Cr)", "energy_meV_per_magnetic_atom": -0.9}, {"order": "spins opposed in all of the Cr–V4 pairs at 2.54 Å (0.3 μB on only 2/3 of the V and 0.4 μB on Cr)", "energy_meV_per_magnetic_atom": -0.9}, {"order": "no moments", "energy_meV_per_magnetic_atom": 0}]}, "structure": {"cell": {"a": 4.146, "b": 5.97, "c": 8.508}, "sites": [["V", "2a", 0, 0, 0], ["V", "2b", 0.5, 0, 0.2548], ["V", "4d", 0, 0.2298, 0.2562], ["V", "4e", 0.5, 0.2446, 0.5051], ["Cr", "2a", 0, 0, 0.512], ["Ga", "2b", 0.5, 0, 0.7578]], "relaxed_in": "r²SCAN", "starting_structure": "a calculated one from the Alexandria database"}, "ground_state": {"method": "r²SCAN", "program": "dft", "energy_above_hull_meV_per_atom": 69}, "notes_on_the_results": {"notes": ["By their coarse meshes of k-points, the list's energies can be several meV off.", "Another structure of this formula, one from OQMD in space group Pm-3, lies 36 meV per atom below the crystal.", "The magnetic order is undecided, since the lowest states are too close to rank with confidence. One of them has a net moment of 0.4 μB per formula unit, and the values are for another. Spins are opposed in all of the Cr–V4 pairs at 2.54 Å and in all of the V1–V4 pairs at 2.57 Å. The spins form alternating (101) layers, 1.9 Å apart. DFT often gives a metal weak moments that the real one lacks, so this one's may not be real.", "This is the lowest state found from 22 collinear starts. The list's distances and energies, per magnetic atom, are from rougher runs with fewer k-points, on the structure relaxed from parallel spins. With the two compared states relaxed and with the full k-points, this state lies 3.4 meV per magnetic atom below the state without moments. The atoms that count as magnetic here are half of the V and all of the Cr."]}}